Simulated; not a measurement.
{"what": "The passage of one Ta atom through monolayer 1H-MoS₂ with no defect, at 2% biaxial tension.", "series": ["Metals through monolayer 1H-MoS₂ with no defect, at 2% biaxial tension (the metal changes)", "Ta through monolayer 1H-MoS₂ with no defect, under biaxial tension (the strain changes)"], "method": "Plane-wave PAW DFT in our DFT code, with a smooth cutoff about 450 eV, Gaussian smearing of 0.01 eV, a dipole correction and a search for lower electronic states at each minimum and top. Structures, and every value that names no other method, are from r²SCAN+rVV10 on Γ alone, at its own lattice constant. The values of HSE06+rVV10, rev-vdW-DF2, RPBE are single points at those structures, and not their own minima or saddles. HSE06's rVV10 has our DFT code's own fitted damping. RPBE has no dispersion. Each value under energies includes the change that r²SCAN+rVV10 gave on a Γ-centred 3×3 k-mesh. The periodic cell is neutral, with one guest, and the sheet free-standing, with no substrate, metal film or field. Energies are static, with no zero-point or thermal terms, and with collinear spin and no spin–orbit coupling.", "search": "The learned potential PET-MAD-S 1.6 proposed the structures: it dropped the atom on up to ten spots of each face (or of one, where they're alike) and put it at 16 random places in the sheet, all within 2.5 Å of the cell's middle, and relaxed 11 ways through, of which 3 had their minima relaxed in DFT. The minima and tops given here were then relaxed in r²SCAN+rVV10, with every atom free and the cell fixed, the tops by a climbing elastic band. The atom was also dropped on any of the usual sites that those lacked in r²SCAN+rVV10 itself. The path is the lowest over all those hops, which may be joined through copies by symmetry. Hops that looked far lower than the highest weren't climbed. No search was made for a path on which one of the sheet's atoms goes on in the guest's place, so a lower route may exist. Bands were split at their relaxed dips, which then count as stops.", "lab_check": "The barriers are unchecked, as we found no measured one for a metal's passage through a known opening. Against related measurements, mostly on supported sheets or bulk crystals, r²SCAN+rVV10 missed two of our marks. Taking a top under the free atom's energy plus 0.3 eV as passable, it gave 4 of 5 reported outcomes (3 of them inferred with DFT's help), but not the only one that was blocked, Au at bilayer silica. For K on graphene it gave a binding 46% (0.46 eV) stronger, and a height just over 7% lower, than those on graphite, against marks of 25% and 7%. It met our marks on 6 bond lengths in graphene's holes (1.2% off on average; 4 are EXAFS fits of N-doped carbon powders) and on adatoms' sites and magnetism (5 of 6 right, but not Co's site).", "known_errors": "The search can miss a lower path or minimum. A second one, with other random starts and twice the effort, moved 5 of 58 random cases' barriers by over 0.1 eV: one down by 0.4 eV (53%), and four up by 8 to 14%. Another learned potential led DFT to a barrier over 0.1 eV lower in 2 of 27 (by 4 to 5%), and to such a deeper minimum in 1 of 28 (by 7% of its binding). Cells about twice as large moved 10 barriers by 0.05 eV on average (1.5% of their mean, but 45% of the smallest), and their binding energies by up to 7%, though the cases that depend most on the k-mesh weren't among them. In 4 cases VASP, on the same structures, differed by up to 0.02 eV in the barrier (at most 8%) and up to 0.13 eV in the binding energy (29% of that one).", "definitions": "A minimum counts if the guest has pulled none of the sheet's atoms from its place, or else only where no other was found. A landing is the lowest such one that an atom dropped from that side relaxed into, which can lie within the sheet, or at which the proposed paths stopped at over 2.1 Å from the middle on that side, if the way from there has the same top. A barrier is the path's top over that landing, so it leaves out the energy to get away again afterwards. The binding energy is the free atom's and the empty sheet's, less that of the deepest minimum that counts, which needn't lie on the path. A height is over the sheet's middle plane, as that lies about the atom. The solid metal is bcc Ta. Where the atom slides on from such a landing, over humps of under 0.1 eV, to a minimum that still lies over 0.2 Å on its side, that is the landing instead.", "empty_sheet": {"cell": "Mo27S54", "unstrained_lattice_constant_A": 3.172, "faces_are_alike": true, "widest_straight_channel_radius_to_the_nuclei_A": 1.87, "cell_moment_muB": {"r²SCAN+rVV10": 0.0, "HSE06+rVV10": 0.0, "rev-vdW-DF2": 0.0, "RPBE": 0.0}, "highest_filled_and_lowest_empty_level_from_the_upper_vacuum_eV": {"r²SCAN+rVV10": [-6.02, -4.72], "HSE06+rVV10": [-6.33, -4.63]}}, "free_atom_moment_muB": {"r²SCAN+rVV10": 3.0, "HSE06+rVV10": 3.0, "rev-vdW-DF2": 3.0, "RPBE": 3.0}, "outcome": "From above the atom can stop at a height of 2.2 Å, but a way that never rises more than 0.1 eV above that leads on to a minimum that is 1.21 eV lower, in r²SCAN+rVV10 on the coarser k-mesh. So that minimum is taken as the landing.", "energies": {"barrier_from_above_eV": {"r²SCAN+rVV10": 1.7, "HSE06+rVV10": 1.2, "rev-vdW-DF2": 1.73, "RPBE": 1.86}, "binding_energy_eV": {"r²SCAN+rVV10": 4.67, "HSE06+rVV10": 4.76, "rev-vdW-DF2": 4.59, "RPBE": 3.65}, "top_over_the_free_atom_eV": {"r²SCAN+rVV10": -2.97, "HSE06+rVV10": -3.56, "rev-vdW-DF2": -2.86, "RPBE": -1.79}, "deepest_minimum_over_the_solid_metal_eV": {"r²SCAN+rVV10": 3.63}, "top_over_the_solid_metal_eV": {"r²SCAN+rVV10": 5.34}}, "rates": {"about": "log₁₀ of the passages a second of an atom at the upper landing, by Arrhenius's law with an assumed, and not calculated, attempt frequency of 10¹³ per second. It leaves out getting away on the far side, and the atom's leaving by easier ways.", "at_100_C": {"r²SCAN+rVV10": -10.0, "HSE06+rVV10": -3.2, "rev-vdW-DF2": -10.4, "RPBE": -12.1, "spread_in_decades": 8.9}, "at_400_C": {"r²SCAN+rVV10": 0.3, "HSE06+rVV10": 4.0, "rev-vdW-DF2": 0.0, "RPBE": -0.9, "spread_in_decades": 4.9}}, "top_of_the_path": {"nearest_neighbours_A": {"S": [2.4, 2.44, 2.44, 2.61, 2.61, 2.66], "Mo": [2.52, 2.57, 2.58]}, "guest_hirshfeld_moment_muB": 0.13, "guest_bader_charge_e": 1.62, "sheet_bonds_opened": ["Mo–S from 2.42 to 4.08 Å", "Mo–S from 2.42 to 3.26 Å", "Mo–S from 2.42 to 3.17 Å"], "sheet_bonds_made": ["Mo–S from 4.04 to 2.65 Å"], "largest_move_of_a_sheet_atom_A": 1.33, "cell_moment_muB": {"r²SCAN+rVV10": 1.0, "HSE06+rVV10": 1.0, "rev-vdW-DF2": 1.0, "RPBE": 1.0}, "highest_filled_and_lowest_empty_level_from_the_upper_vacuum_eV": {"r²SCAN+rVV10": [-5.77, -5.3], "HSE06+rVV10": [-6.12, -5.18]}, "energy_of_bending_the_sheet_alone_eV": 7.74}, "lower_minimum_with_an_atom_of_the_sheet_out_of_its_place": {"under_the_deepest_that_counts_eV": 0.64, "from_the_axis_A": 1.02, "nearest_neighbours_A": {"S": [2.17, 2.51, 2.51], "Mo": [2.68, 2.68, 3.3]}, "sheet_bonds_opened": ["Mo–S from 2.42 to 3.87 Å", "Mo–S from 2.42 to 4.39 Å", "Mo–S from 2.42 to 4.39 Å"]}, "structures": {"about": "Cartesian positions in Å, from r²SCAN+rVV10, of the guest and of 24 of the sheet's atoms about its way.", "cell": [[14.561, 8.407, 0.0], [-14.561, 8.407, 0.0], [0.0, 0.0, 17.0]], "empty": ["Mo 3.24 1.87 0.00", "S -3.24 3.74 1.54", "S -3.24 3.74 -1.54", "Mo 0.00 1.87 0.00", "S 1.62 0.93 1.54", "S 1.62 0.93 -1.54", "Mo -1.62 4.67 0.00", "S 0.00 3.74 1.54", "S 0.00 3.74 -1.54", "Mo 1.62 4.67 0.00", "S 3.24 3.74 1.54", "S 3.24 3.74 -1.54", "Mo 0.00 -3.74 0.00", "Mo -1.62 -0.93 0.00", "S 0.00 -1.87 1.54", "S 0.00 -1.87 -1.54", "Mo 1.62 -0.93 0.00", "S 3.24 -1.87 1.54", "S 3.24 -1.87 -1.54", "S -3.24 -1.87 1.54", "S -3.24 -1.87 -1.54", "Mo -3.24 1.87 0.00", "S -1.62 0.93 1.54", "S -1.62 0.93 -1.54"], "top_of_the_path": ["Ta 0.07 0.41 0.19", "Mo 3.33 1.83 0.01", "S -3.16 3.79 1.45", "S -3.08 3.67 -1.58", "Mo -0.79 2.67 -0.71", "S 1.91 0.76 1.69", "S 1.76 0.80 -1.54", "Mo -1.61 5.03 -0.11", "S -0.08 3.77 1.21", "S 0.07 4.31 -2.02", "Mo 1.63 4.76 -0.16", "S 3.16 3.72 1.48", "S 3.26 3.69 -1.58", "Mo 0.03 -3.70 0.09", "Mo -1.96 -1.16 0.11", "S 0.05 -1.79 1.59", "S 0.04 -1.76 -1.35", "Mo 2.06 -1.14 0.07", "S 3.52 -2.02 1.66", "S 3.47 -2.02 -1.59", "S -3.46 -2.01 1.70", "S -3.43 -2.01 -1.52", "Mo -3.42 1.77 0.01", "S -1.86 0.82 1.63", "S -1.88 0.67 -1.52"]}, "run_times": ["relaxation with r²SCAN+rVV10 in our DFT code (3 atoms): 6 s on 8 vCPUs (AMD EPYC).", "starting structures, relaxed by the learned potential PET-MAD-S 1.6 (81 atoms): 57 s on 4 vCPUs (AMD EPYC).", "r²SCAN+rVV10 relaxations in our DFT code, with searches for lower electronic states, 21 runs (81 to 82 atoms): 134 to 1,418 s each on 16 vCPUs (AMD EPYC, AMD EPYC 9755, Intel Xeon).", "a search for resting places and paths, by the learned potential PET-MAD-S 1.6 (82 atoms): 2,416 s on 8 vCPUs (AMD EPYC).", "r²SCAN+rVV10 climbing elastic band in our DFT code, with a search for lower electronic states at its top, 19 runs (82 atoms): 628 to 4,491 s each on 16 vCPUs (AMD EPYC, AMD EPYC 9755, Intel Xeon).", "single points in our DFT code, with searches for lower electronic states, by r²SCAN+rVV10, rev-vdW-DF2, RPBE, 4 runs (1 to 82 atoms): 84 to 6,407 s each on 16 vCPUs (AMD EPYC, AMD EPYC 9755, Intel Xeon).", "HSE06+rVV10 single point in our DFT code, started from r²SCAN+rVV10's, with searches for lower electronic states, 2 runs (82 atoms): 76 to 82 s each on one H100.", "single points in our DFT code, with searches for lower electronic states, by r²SCAN+rVV10 (81 atoms): 237 s on 16 vCPUs (Intel Xeon).", "HSE06+rVV10 single point in our DFT code, started from r²SCAN+rVV10's, with searches for lower electronic states, 2 runs (1 to 81 atoms): 16 to 37 s each on one H200.", "r²SCAN+rVV10 relaxation of the solid metal in our DFT code (1 atoms): 20 s on 8 vCPUs (AMD EPYC)."]}